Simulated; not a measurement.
{"formula": "BaBeUN3", "space_group": "P2_1/m", "property": "band gap", "method": {"name": "HSE06, without phonons or spin–orbit coupling", "program": "dft", "known_error": "We have no test on such magnets, and in our tests on four magnetic dioxides of actinides HSE06 missed the measured gap by 0.3 eV on average."}, "notes": ["Whether the gap is direct is judged in the zone of the magnetic cell, which is twice as large as the crystal's primitive cell and folds its bands.", "Spin–orbit coupling, which is left out, splits a partly filled f shell, and may change this gap markedly.", "The remaining notes are on the crystal's structure and ground state.", "A partly filled 5f shell has several states in r²SCAN, and a calculation can end in one that is up to 0.1 eV per atom above the lowest, with another gap and another ranking of the magnetic orders. In our tests against measurement, r²SCAN bound U₂N₃ too strongly, by 0.12 to 0.15 eV per atom, though it had UN's formation energy right.", "The ground state's moments on uranium are the spins alone, without the orbital moments that spin–orbit coupling brings. The real moments on uranium, and their order, may be quite different, or they may vanish.", "r²SCAN puts the filled 5f levels of uranium too high and the empty ones too low, so the real gap may be much wider than r²SCAN's.", "r²SCAN can choose the wrong magnetic order, or give one to a crystal that really has none."], "structure": {"cell": {"a": 7.421, "b": 3.488, "c": 7.604, "beta": 107}, "sites": [["Ba", "2e", 0.2455, 0.25, 0.1996], ["Be", "2e", 0.6012, 0.25, 0.0664], ["U", "2e", 0.169, 0.25, 0.6745], ["N", "2e", 0.4659, 0.25, 0.8478], ["N", "2e", 0.8409, 0.25, 0.1371], ["N", "2e", 0.8551, 0.25, 0.5292]], "relaxed_in": "r²SCAN", "starting_structure": "a calculated one from the Alexandria database"}, "values": {"band_gap_eV": 2.33, "gap_type": "indirect", "least_direct_gap_eV": 2.37, "band_gap_with_spin_orbit_eV": null}, "ground_state": {"method": "r²SCAN", "program": "dft", "energy_above_hull_meV_per_atom": 14, "band_gap_eV": 0.77, "band_gap_with_spin_orbit_eV": 0.65, "magnetic_order": "antiferromagnetic"}, "notes_on_the_results": {"notes": ["HSE06 with spin–orbit coupling isn't set up here for magnets. The change that the coupling makes in r²SCAN would leave a gap of 2.21 eV, but what it does to this partly filled shell there needn't hold in HSE06."]}, "run_times": {"this_property": ["HSE06 single point with band energies, 2 runs (24 atoms, 3×3×3 k-mesh, bands at 12 k-points, spin-polarised): 8.8 to 15 min each on 16 vCPUs.", "PBEsol+U single point, 2 runs (24 atoms, 8 k-points, spin-polarised): 25 to 37 s each on 4 vCPUs (Intel Xeon).", "PBEsol+U search for the lowest filling of the orbitals (24 atoms, 8 k-points, spin-polarised, light settings): 33 s on 4 vCPUs (Intel Xeon).", "Together these used 6.4 vCPU-hours."]}}